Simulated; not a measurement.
{"formula": "Li2Fe4O3F8", "space_group": "P-1", "property": "relaxed structure and formation energy", "method": {"name": "r²SCAN+U (U = 2.5 eV on Fe)", "program": "dft", "known_error": "On oxides and halides with a U in our tests, it missed measured formation enthalpies by 0.03 eV per atom and volumes by 1% on average. Its competing phases and elements may have used any of our builds. Put on one zero, their energies agreed within 0.13 meV per atom in nine of ten, but about one magnetic run in fifty ended in another state."}, "notes": ["A learned potential took the relaxation's first steps, and DFT finished it. No distortion of lower symmetry was looked for, except any that an order of spins or orbitals brings, so the crystal may be unstable against one.", "The hull is built from a list of measured and predicted phases of these elements, in the same method. Most of those were relaxed by a learned potential and then loosely by DFT, which in a few left the potential's cell as it was.", "The energies of the metals with a U, and of O₂, F₂ and Cl₂, each have a shift that is fitted to measured formation enthalpies.", "In our tests on fluorides of Cr and Co, the method favoured the metal's higher valence by about 0.2 eV per metal atom, which bears on the energy above the hull.", "A label such as Fe1 counts that element's sites, in the structure's order.", "The formation energy is relative to bcc Li, Fe's fitted energy, O₂'s fitted energy and F₂'s fitted energy.", "Our list of phases has no other structure of this formula, so none was compared.", "The relaxed crystal is itself among the listed phases, one from the Materials Project.", "Its gap is called direct or indirect in the zone of the magnetic cell, which is twice as large as the crystal's primitive cell and folds its bands.", "In our tests on five chlorides and bromides, the gap in r²SCAN with a U was up to 1.5 eV too narrow. We have tested no fluoride, whose gap may be several eV too narrow.", "r²SCAN+U can choose the wrong magnetic order, or give one to a crystal that really has none."], "values": {"formation_energy_eV_per_atom": -2.447, "energy_above_hull_meV_per_atom": 52, "band_gap_eV": 2.63, "gap_is_direct": false, "least_direct_gap_eV": 2.65, "density_g_per_cm3": 3.7, "volume_Å3_per_atom": 11.55, "magnetic_order": "antiferromagnetic", "kind_of_order_is_decided_in_this_method": true, "net_moment_μB_per_formula_unit": 0.0, "dimensions_of_bonding": 3, "is_polar": false, "nearest_neighbours_Å": {"Fe–O": 1.78, "Li–F": 1.84, "Fe–F": 1.86}, "neighbours": {"Li": "4 F at 1.84 to 1.89 Å [LiF₄ tetrahedron, angles 103 to 115°]", "Fe1": "3 O (1 at 1.78, 1 at 1.95 and 1 at 2.21 Å) and 3 F (2 at 2.05 and 1 at 2.08 Å) [FeO₃F₃ octahedron, uneven bonds, angles 75 to 110°]", "Fe2": "4 F (1 at 1.86, 1 at 1.99 and 2 at 2.02 Å) and 2 O at 1.92 and 2.06 Å [FeF₄O₂ octahedron, angles 78 to 105°]", "O1": "2 Fe at 1.78 Å (180° apart)", "O2": "4 Fe at 1.92 to 2.21 Å", "F1, F2 and F4": "1 Li at 1.87 to 1.89 Å and 2 Fe at 1.99 to 2.08 Å", "F3": "1 Li at 1.84 Å and 1 Fe at 1.86 Å"}, "shortest_distances_of_other_pairs_Å": {"Fe–Fe": 2.99, "Li–Fe": 3.29, "Li–Li": 3.54}, "lowest_mixture_of_other_formulas": [{"formula": "LiFe3O2F6", "space_group": "P2_1/c", "share_of_atoms": 0.706, "formation_energy_eV_per_atom": -2.477, "structure_is_from": "the Materials Project"}, {"formula": "Li3FeF6", "space_group": "Pna2_1", "share_of_atoms": 0.196, "formation_energy_eV_per_atom": -2.974, "structure_is_from": "the Materials Project"}, {"formula": "Fe2O3", "space_group": "R-3c", "share_of_atoms": 0.098, "formation_energy_eV_per_atom": -1.703, "structure_is_from": "the Materials Project"}], "energy_above_that_mixture_meV_per_atom": 52}, "structure": {"cell": {"a": 4.999, "b": 6.571, "c": 6.703, "alpha": 108.43, "beta": 105.02, "gamma": 97.42}, "sites": [["Li", "2i", 0.3266, 0.8278, 0.6069], ["Fe", "2i", 0.0845, 0.7537, 0.0284], ["Fe", "2i", 0.3559, 0.3841, 0.7564], ["O", "1a", 0, 0, 0], ["O", "2i", 0.2629, 0.4673, 0.05], ["F", "2i", 0.0469, 0.7954, 0.3398], ["F", "2i", 0.1987, 0.6459, 0.7468], ["F", "2i", 0.3835, 0.2868, 0.4723], ["F", "2i", 0.491, 0.1188, 0.7992]], "relaxed_in": "r²SCAN+U (U = 2.5 eV on Fe)", "before_relaxation": {"source": "a calculated one from the Alexandria database", "space_group": "P-1", "cell": {"a": 5.071, "b": 6.621, "c": 6.934, "alpha": 108.58, "beta": 104.66, "gamma": 97.04}, "sites": [["Li", "2i", 0.3234, 0.821, 0.6011], ["Fe", "2i", 0.0938, 0.7517, 0.0309], ["Fe", "2i", 0.3518, 0.3806, 0.7631], ["O", "1a", 0, 0, 0], ["O", "2i", 0.2619, 0.4715, 0.0484], ["F", "2i", 0.0468, 0.7948, 0.3345], ["F", "2i", 0.2035, 0.6463, 0.7506], ["F", "2i", 0.386, 0.2898, 0.4877], ["F", "2i", 0.4875, 0.114, 0.7997]]}}, "notes_on_the_results": {"notes": ["Through its 4 F, Li shares corners with 7 Fe. Through its 3 O and 3 F, Fe1 shares edges with 4 Fe, and corners with 3 Li and 2 Fe (Fe–O–Fe 150 to 180°). Through its 2 O and 4 F, Fe2 shares edges with 4 Fe, and corners with 4 Li and 1 Fe (Fe–O–Fe 150°).", "Occupations of the d shells' natural orbitals, out of 1 for each spin, with U = 2.5 eV on Fe: Fe1, majority 1.00, 0.99 × 3, 0.98 and minority 0.26, 0.19, 0.16, 0.14, 0.06; Fe2, majority 1.00 × 2, 0.99 × 3 and minority 0.26, 0.19, 0.10, 0.09, 0.08."]}, "run_times": {"relaxation_and_ground_state": ["The learned potential PET-OMat, first guess at the structure, which DFT may not use (17 atoms): 7 s on 4 vCPUs (AMD EPYC).", "r²SCAN+U single point, 36 runs (spin-polarised): from 6 s (17 atoms, 48 k-points, light settings) to 42 s (34 atoms, 120 k-points) on 16 vCPUs (Intel Xeon), summing to 7.9 min.", "r²SCAN+U single point, 9 runs (17 atoms, 36 k-points, light settings): from 11 s to 24 s (spin-polarised) on 4 vCPUs (Intel Xeon), summing to 2.9 min.", "r²SCAN+U relaxation, 6 runs (spin-polarised): from 15 s (17 atoms, 45 k-points, 6 steps) to 53 s (34 atoms, 36 k-points, 6 steps) on 16 vCPUs (Intel Xeon), summing to 2.8 min.", "r²SCAN+U single point with band energies, 2 runs (34 atoms, 120 k-points, spin-polarised): 67 s (bands at 69 k-points) and 1.9 min (bands at 132 k-points) on 16 vCPUs (Intel Xeon).", "Together these used 3.9 vCPU-hours."]}}